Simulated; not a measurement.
{"formula": "La3Mg2Sb3O14", "space_group": "R-3m", "property": "orbital make-up of the electronic states", "method": {"name": "r²SCAN, with Löwdin's projections of the states", "program": "our DFT code", "known_error": "In our tests on 61 crystals, our DFT code and VASP agreed within 0.05 eV on a centre and 1 point on a share nine times in ten, but another choice of orbitals often changes a share by 10 to 60% of itself, and typically moves a centre by 0.1 eV, or by 0.3 for an early metal's d and 0.7 for a metal's p."}, "notes": ["Our DFT code projects the states on free atoms' orbitals, made orthogonal by Löwdin's method, and our own script averages over energy, so counts and shares are approximate.", "A shell's centre is the mean energy of the middle 80% of its filled states, over all its element's atoms, and its marks are the means around their 10% and 90% points. Its count includes its share of the bonds, so a formally empty shell has one too.", "What a shell has below the lowest energy that is counted, as in the 2s bands of N, O and F, is left out, so its count can be short.", "Energies are from the valence-band top, and states are counted down to −12 eV, or −17 for Sb 5s. A shell may have gaps between its marks, so its centre is a mean and needn't be a level. Weight in a distant band can pull a mark far out, and the centre too.", "The shares of the highest filled and the lowest empty state are means over any states that are degenerate with them. Those within 0.3 eV can differ, since a flatter band nearby can outweigh that state.", "The rest of the states lies in shells that aren't named, such as most elements' outer s, or in no orbital, as between the atoms. Most metals' empty p shells aren't projected on, so their neighbours' counts and shares take in part of that weight.", "The d shell of La is wide enough to take in part of the neighbours' states, so its weight in the filled states can be too high.", "The f shell of La is empty in the free atom, so its count is mixed in from other states, and its weight in the filled states depends much on the projection.", "These states are calculated without spin–orbit coupling, which would split Sb 5p.", "The remaining notes are on the crystal's structure and ground state.", "The gap in r²SCAN is typically 20 to 30% too narrow, by our tests."], "caution": "The crystal's structure or ground state is in some doubt; see the notes after the results.", "structure": {"cell": {"a": 7.497, "c": 17.744}, "sites": [["La", "9d", 0.5, 0, 0.5], ["Mg", "3a", 0, 0, 0], ["Mg", "3b", 0, 0, 0.5], ["Sb", "9e", 0.5, 0, 0], ["O", "6c", 0, 0, 0.111], ["O", "18h", 0.1327, 0.8673, 0.687], ["O", "18h", 0.1422, 0.8578, 0.4413]], "relaxed_in": "r²SCAN", "starting_structure": "a calculated one from the Open Quantum Materials Database"}, "values": {"filled_shells": {"La 5d": {"electrons_per_atom": 1.1, "centre_eV": -1.86, "lower_mark_eV": -3.8, "upper_mark_eV": -0.6}, "La 4f": {"electrons_per_atom": 0.2, "centre_eV": -0.87, "lower_mark_eV": -2.9, "upper_mark_eV": -0.2}, "Sb 5s": {"electrons_per_atom": 0.7, "centre_eV": -7.49, "lower_mark_eV": -9.0, "upper_mark_eV": -4.6}, "Sb 5p": {"electrons_per_atom": 1.1, "centre_eV": -4.13, "lower_mark_eV": -6.1, "upper_mark_eV": -2.3}, "O 2p": {"electrons_per_atom": 5.0, "centre_eV": -1.63, "lower_mark_eV": -4.6, "upper_mark_eV": -0.3}}, "shares_within_0.3_eV_of_the_valence_band_top_percent": {"O 2p": 92, "La 4f": 2, "La 5d": 2, "the rest": 4}, "shares_within_0.3_eV_of_the_conduction_band_bottom_percent": {"Sb 5s": 35, "O 2p": 30, "La 5d": 2, "the rest": 32}, "shares_of_the_highest_filled_state_percent": {"O 2p": 90, "La 4f": 3, "the rest": 7}, "shares_of_the_lowest_empty_state_percent": {"Sb 5s": 35, "O 2p": 27, "La 5d": 1, "the rest": 37}}, "ground_state": {"method": "r²SCAN", "program": "our DFT code", "energy_above_hull_meV_per_atom": 7, "magnetic_order": "none"}, "notes_on_the_results": {"notes": ["The remaining notes are on the crystal's structure and ground state.", "The crystal lies 7 meV per atom above another structure of this formula, one from our own calculations in space group Cm."]}, "run_times": {"this_property": ["Our DFT code, r²SCAN single point with density of states (22 atoms, 4×4×4 k-mesh, 9×9×9 k-mesh for the density of states): 25 s on 16 vCPUs (AMD EPYC)."]}}